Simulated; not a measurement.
{"material": "amorphous Al₆₈Y₂₇Sr₅ oxide", "family": "amorphous high-κ oxides", "design": {"base": "Al", "second": "Sr", "second_percent": 5, "third": "Y", "third_percent": 27, "fourth": null, "fourth_percent": 0, "nitrogen": 0}, "nominal_atomic_percent": {"Al": 27.47, "O": 59.6, "Sr": 2.02, "Y": 10.91}, "method": "One cell of this glass, which learned potentials quenched from the melt and DFT then relaxed. One cell's values scatter about the glass's. Springs kept the hot anions from pairing. So fast a quench leaves more disorder than a real glass has, and the composition may really crystallise or unmix. VASP then calculated the cells in r²SCAN+rVV10 at one k-point, without spin. A cell counts as relaxed if no force is over 0.15 eV/Å. A learned potential proposes how the ions follow a strain or a field, and directions in which it slides are pinned. That can leave one cell's modulus a fifth too high. The moduli are Voigt's averages, an upper bound. Neighbours are counted within 1.32 times the cation's usual distance to its three nearest anions, and their means are over the cations. The mean bond length averages each kind of bond's median. The formation energy is from the elements' crystals and molecules, whose runs had their own cutoff and k-meshes, with no correction. The electrons' responses are plain r²SCAN's. The spectrum is of independent electrons on a finer mesh, with the empty bands raised by HSE06's shift. Tauc's line is fitted where α is 30,000 to 200,000 per cm, and no gap is given where it ends well below the cells' lowest transitions. The index is at 633 nm, from ε∞ in a finite field, with that spectrum's dispersion.", "check_against_measurements": {"summary": "Against measurements on dense films and bulk glasses of oxides and oxynitrides, this method's mean error, and its root-mean-square error in a change, were: density 1% low and 5% (45 cases); Young's modulus 18% low and 21% (29 cases); index 1% high and 3% (34 cases); dielectric constant κ 3% low and 37% (76 cases); Tauc gap 13% low and 23% (31 cases, and 1 with no value). Over amorphous materials of all sorts, they were 1% high and 2% for 50 bond lengths, and 1% high and 13% for 53 coordination numbers. No formation energy or thermal conductivity was compared.", "properties": {"density": {"bar": "met", "least_change_taken_as_resolved": "12%"}, "Young's modulus": {"bar": "missed, with an error in a change of 21% (23% among films), against a bar of 11% and 64% for predicting no change", "least_change_taken_as_resolved": "26%"}, "refractive index": {"bar": "missed, with an error in a change of 4.1% among films, against a bar of 3.5% and 19% for predicting no change", "least_change_taken_as_resolved": "7%"}, "dielectric constant κ": {"bar": "missed, with an error in a change of 37% (45% among films), against a bar of 15% and 90% for predicting no change", "least_change_taken_as_resolved": "57%"}, "Tauc gap": {"bar": "missed, with an error in a change of 23%, against a bar of 9% and 39% for predicting no change", "least_change_taken_as_resolved": "26%"}, "mean bond length": {"bar": "missed, with an error in a change of 2.7% among films, against a bar of 2% and 22% for predicting no change", "least_change_taken_as_resolved": "4%"}, "mean coordination number": {"bar": "missed, with an error in a change of 13% (15% among films), against a bar of 10% and 69% for predicting no change", "least_change_taken_as_resolved": "17%"}}}, "atoms_in_the_cell": {"Al": 27, "O": 59, "Sr": 2, "Y": 11}, "density_g_per_cm3": 3.768, "youngs_modulus_gpa": 113.333, "mean_coordination": 5.075, "mean_bond_length_angstrom": 2.047, "formation_energy_ev_per_atom": -3.42, "static_dielectric_constant": 12.732, "refractive_index": 1.754, "tauc_gap_ev": 5.738, "bulk_modulus_gpa": 85.287, "shear_modulus_gpa": 44.322, "electronic_dielectric_constant": 3.017, "hse06_gap_between_levels_at_gamma_ev": 5.171, "failures": [], "structure_from_the_learned_potential": {"cubic_cell_side_angstrom": 10.774, "positions_angstrom": {"Al": [[3.242, 0.26, 1.178], [2.077, 9.434, 3.478], [5.715, 9.398, 10.56], [1.595, 3.407, 3.843], [7.868, 2.627, 7.833], [4.581, 4.449, 3.891], [9.82, 9.609, 4.262], [3.354, 0.389, 9.05], [9.551, 3.456, 5.1], [2.381, 6.338, 2.87], [1.572, 2.874, 0.739], [3.843, 1.346, 4.437], [10.044, 9.255, 10.278], [3.703, 3.38, 10.062], [3.427, 9.429, 6.2], [1.221, 8.677, 8.219], [5.948, 10.583, 7.646], [7.248, 9.6, 2.4], [10.095, 6.061, 8.096], [5.452, 6.452, 5.945], [0.327, 6.55, 0.279], [6.09, 8.756, 5.094], [8.176, 7.215, 0.416], [3.806, 6.003, 8.351], [4.472, 2.656, 1.807], [6.952, 5.76, 8.529], [7.429, 3.275, 2.604]], "O": [[6.787, 7.155, 4.994], [5.346, 4.801, 5.394], [1.747, 9.338, 6.611], [7.67, 4.901, 2.109], [8.663, 10.398, 3.166], [9.639, 6.61, 1.254], [1.874, 6.533, 1.171], [6.616, 10.327, 0.975], [4.216, 10.356, 7.55], [1.92, 7.739, 3.871], [6.527, 1.457, 7.578], [6.905, 4.039, 8.173], [4.544, 8.105, 5.738], [5.47, 1.617, 5.087], [3.336, 4.767, 7.174], [6.245, 9.838, 3.802], [4.071, 5.887, 3.061], [7.412, 7.91, 1.88], [10.736, 7.587, 7.429], [8.576, 8.401, 9.994], [3.185, 10.348, 4.628], [1.876, 3.499, 9.767], [4.249, 10.495, 10.523], [0.059, 4.958, 6.966], [5.502, 6.464, 7.716], [0.629, 1.649, 7.682], [5.22, 2.589, 0.196], [8.663, 2.054, 9.268], [3.372, 3.163, 3.946], [5.66, 3.469, 2.826], [1.152, 2.452, 2.48], [3.836, 2.085, 8.723], [4.306, 5.003, 9.695], [8.561, 2.569, 3.796], [0.429, 2.79, 5.039], [2.684, 7.378, 8.577], [4.962, 7.886, 0.014], [7.27, 6.02, 10.253], [10.294, 9.886, 8.632], [10.052, 10.619, 0.539], [7.924, 2.174, 1.341], [2.181, 1.228, 0.188], [9.742, 7.901, 4.414], [8.635, 2.576, 6.303], [2.05, 9.994, 9.202], [9.495, 5.129, 4.642], [2.61, 9.551, 1.813], [9.456, 10.38, 5.808], [2.917, 1.812, 6.0], [6.559, 10.027, 9.152], [0.564, 10.354, 3.747], [10.53, 5.582, 9.702], [8.389, 6.51, 7.793], [1.463, 5.152, 3.803], [0.598, 8.114, 10.25], [6.83, 9.687, 6.422], [3.187, 3.64, 1.129], [4.022, 1.11, 2.507], [10.595, 2.644, 0.453]], "Sr": [[8.871, 4.155, 10.763], [5.359, 5.704, 0.964]], "Y": [[6.905, 1.295, 10.433], [0.406, 6.49, 5.29], [0.953, 0.632, 5.911], [4.812, 2.965, 6.829], [9.986, 1.316, 2.146], [7.55, 0.871, 5.089], [2.832, 8.294, 10.676], [8.345, 6.473, 3.424], [8.752, 8.802, 7.567], [1.578, 3.548, 7.588], [0.097, 1.149, 9.63]]}}, "structure_relaxed_by_dft": {"cubic_cell_side_angstrom": 10.758, "positions_angstrom": {"Al": [[3.259, 0.253, 1.178], [2.081, 9.42, 3.477], [5.717, 9.373, 10.532], [1.6, 3.391, 3.846], [7.854, 2.619, 7.822], [4.586, 4.444, 3.896], [9.809, 9.596, 4.249], [3.343, 0.397, 9.043], [9.53, 3.449, 5.091], [2.381, 6.33, 2.868], [1.579, 2.865, 0.75], [3.842, 1.336, 4.44], [10.02, 9.235, 10.264], [3.692, 3.376, 10.055], [3.408, 9.408, 6.204], [1.2, 8.674, 8.214], [5.934, 10.567, 7.629], [7.227, 9.58, 2.392], [10.079, 6.047, 8.075], [5.442, 6.443, 5.942], [0.336, 6.537, 0.267], [6.062, 8.749, 5.077], [8.165, 7.196, 0.421], [3.804, 6.007, 8.338], [4.457, 2.66, 1.82], [6.944, 5.755, 8.518], [7.42, 3.274, 2.596]], "O": [[6.773, 7.153, 4.99], [5.367, 4.785, 5.393], [1.726, 9.324, 6.601], [7.66, 4.902, 2.1], [8.642, 10.379, 3.158], [9.638, 6.607, 1.246], [1.883, 6.537, 1.166], [6.607, 10.31, 0.965], [4.2, 10.351, 7.534], [1.918, 7.725, 3.872], [6.505, 1.459, 7.603], [6.9, 4.035, 8.169], [4.524, 8.087, 5.739], [5.469, 1.611, 5.098], [3.331, 4.79, 7.142], [6.216, 9.83, 3.783], [4.072, 5.885, 3.074], [7.396, 7.892, 1.88], [10.717, 7.574, 7.417], [8.55, 8.386, 9.982], [3.188, 10.326, 4.627], [1.867, 3.49, 9.76], [4.252, 10.47, 10.498], [0.061, 4.946, 6.944], [5.499, 6.463, 7.713], [0.615, 1.659, 7.677], [5.197, 2.575, 0.201], [8.663, 2.052, 9.254], [3.381, 3.157, 3.944], [5.657, 3.469, 2.825], [1.175, 2.419, 2.487], [3.817, 2.092, 8.704], [4.297, 4.994, 9.673], [8.555, 2.564, 3.779], [0.419, 2.775, 5.028], [2.684, 7.381, 8.554], [4.949, 7.867, 0.011], [7.259, 6.003, 10.24], [10.271, 9.869, 8.615], [10.054, 10.595, 0.548], [7.904, 2.173, 1.328], [2.211, 1.233, 0.191], [9.729, 7.89, 4.41], [8.602, 2.571, 6.285], [2.034, 9.996, 9.191], [9.484, 5.121, 4.631], [2.613, 9.534, 1.811], [9.442, 10.371, 5.792], [2.9, 1.817, 5.991], [6.559, 9.996, 9.123], [0.569, 10.34, 3.74], [10.517, 5.566, 9.679], [8.374, 6.502, 7.772], [1.462, 5.134, 3.786], [0.596, 8.095, 10.205], [6.812, 9.685, 6.396], [3.183, 3.653, 1.134], [4.021, 1.106, 2.515], [10.585, 2.641, 0.472]], "Sr": [[8.862, 4.139, 10.748], [5.351, 5.696, 0.965]], "Y": [[6.889, 1.292, 10.405], [0.411, 6.483, 5.279], [0.935, 0.634, 5.911], [4.81, 2.963, 6.827], [9.976, 1.311, 2.153], [7.543, 0.858, 5.064], [2.823, 8.293, 10.65], [8.331, 6.466, 3.432], [8.73, 8.785, 7.543], [1.586, 3.545, 7.573], [0.097, 1.149, 9.622]]}}, "run_times": ["melt and quench on the learned potential PET-MAD-S 1.6 (with VASP's single points, to correct its pressure), 6 runs (99 atoms): 3,984 to 11,022 s each on 4 vCPUs (AMD EPYC, Intel Xeon).", "r²SCAN+rVV10 relaxation in VASP, 6 runs (99 atoms): 216 to 707 s each on 16 vCPUs (AMD EPYC, Intel Xeon).", "r²SCAN response to a field in VASP, 4 runs (99 atoms): 1,323 to 1,941 s each on 16 vCPUs (AMD EPYC).", "r²SCAN+rVV10 force constants in VASP, 4 runs (99 atoms): 408 to 639 s each on 16 vCPUs (AMD EPYC, Intel Xeon).", "r²SCAN+rVV10 elastic constants in VASP, 6 runs (99 atoms): 701 to 1,044 s each on 16 vCPUs (AMD EPYC, Intel Xeon).", "HSE06 levels in VASP, 4 runs (99 atoms): 157 to 180 s each on 16 vCPUs (AMD EPYC, Intel Xeon).", "r²SCAN optical spectrum in VASP, 4 runs (99 atoms): 482 to 807 s each on 16 vCPUs (AMD EPYC)."]}